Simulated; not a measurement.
{"formula": "LaPtAuSi2", "space_group": "P4/nmm", "property": "relaxed structure and formation energy", "method": {"name": "r²SCAN", "program": "dft", "known_error": "On alloys and other crystals with few anions or none in our tests, it missed measured formation enthalpies by 0.05 eV per atom and volumes by 1.5% on average. Its competing phases and elements may have used any of our builds. Put on one zero, their energies agreed within 0.13 meV per atom in nine of ten, but about one magnetic run in fifty ended in another state."}, "notes": ["A learned potential took the relaxation's first steps, and DFT finished it. No distortion of lower symmetry was looked for, except any that an order of spins or orbitals brings, so the crystal may be unstable against one.", "The values with spin–orbit coupling rest on a further run, with no atom moved. All the others leave it out.", "The hull is built from a list of measured and predicted phases of these elements, in the same method. Most of those were relaxed by a learned potential and then loosely by DFT, which in a few left the potential's cell as it was.", "In our tests the cohesive energies of 22 transition metals missed by 0.4 eV per atom on average, and a compound carries its elements' errors in proportion.", "The states at the Fermi level are averaged over about 0.1 eV.", "A label such as Si1 counts that element's sites, in the structure's order.", "The formation energy is relative to double hcp La, fcc Pt, fcc Au and diamond Si.", "Our list of phases has no other structure of this formula, so none was compared."], "values": {"formation_energy_eV_per_atom": -1.0, "energy_above_hull_meV_per_atom": 0, "cohesive_energy_eV_per_atom": 5.47, "band_gap_eV": 0.0, "states_at_fermi_level_per_eV_per_atom": 0.29, "unenhanced_sommerfeld_coefficient_mJ_per_K2_per_mol_of_atoms": 0.69, "density_g_per_cm3": 10.31, "volume_Å3_per_atom": 18.91, "magnetic_order": "none", "formation_energy_with_spin_orbit_eV_per_atom": -1.01, "band_gap_with_spin_orbit_eV": 0.0, "states_at_fermi_level_with_spin_orbit_per_eV_per_atom": 0.3, "dimensions_of_bonding": 3, "is_polar": false, "nearest_neighbours_Å": {"Pt–Si": 2.43, "Au–Si": 2.61, "La–Si": 3.26}, "neighbours": {"La": "8 Si (4 at 3.26 and 4 at 3.27 Å), 4 Pt at 3.33 Å and 4 Au at 3.37 Å", "Pt": "5 Si (1 at 2.43 and 4 at 2.45 Å) and 4 La at 3.33 Å", "Au": "4 Si at 2.61 Å, 4 Au at 3.07 Å and 4 La at 3.37 Å", "Si1": "4 Pt at 2.45 Å, 4 Si at 3.07 Å and 4 La at 3.26 Å", "Si2": "1 Pt at 2.43 Å, 4 Au at 2.61 Å and 4 La at 3.27 Å"}, "shortest_distances_of_other_pairs_Å": {"Pt–Pt": 3.83}, "lowest_mixture_of_other_formulas": [{"formula": "La2Pt3AuSi4", "space_group": "P-4m2", "share_of_atoms": 0.667, "formation_energy_eV_per_atom": -1.082, "structure_is_from": "Alexandria"}, {"formula": "LaAu2Si2", "space_group": "I4/mmm", "share_of_atoms": 0.333, "formation_energy_eV_per_atom": -0.693, "structure_is_from": "the Materials Project"}], "energy_above_that_mixture_meV_per_atom": -48}, "structure": {"origin_choice": 2, "cell": {"a": 4.34, "c": 10.044}, "sites": [["La", "2c", 0.25, 0.25, 0.2571], ["Pt", "2c", 0.25, 0.25, 0.6142], ["Au", "2a", 0.75, 0.25, 0], ["Si", "2b", 0.75, 0.25, 0.5], ["Si", "2c", 0.25, 0.25, 0.8564]], "relaxed_in": "r²SCAN", "before_relaxation": {"source": "a guess, made by putting other elements into another crystal's structure, and relaxing or resizing it with learned potentials", "space_group": "P4/nmm", "origin_choice": 2, "cell": {"a": 4.344, "c": 10.043}, "sites": [["La", "2c", 0.25, 0.25, 0.2565], ["Pt", "2c", 0.25, 0.25, 0.6149], ["Au", "2a", 0.75, 0.25, 0], ["Si", "2b", 0.75, 0.25, 0.5], ["Si", "2c", 0.25, 0.25, 0.856]]}}, "notes_on_the_results": {"notes": ["The relaxed crystal is itself among the listed phases, one built by analogy with a form of LaPtAuGe₂.", "No lower state came from starting with parallel or opposed spins."]}, "run_times": {"relaxation_and_ground_state": ["The learned potential PET-MAD, first guess at the structure, which DFT may not use (10 atoms): 16 s on 4 vCPUs (AMD EPYC).", "r²SCAN single point, 8 runs (10 atoms): from 11 s (192 k-points, light settings) to 19 s (192 k-points, spin-polarised, light settings) on 4 vCPUs (AMD EPYC), summing to 1.9 min.", "r²SCAN single point, 4 runs (20 atoms, spin-polarised, light settings): from 11 s (98 k-points) to 20 s (96 k-points) on 16 vCPUs (AMD EPYC), summing to 56 s.", "r²SCAN relaxation (10 atoms, 196 k-points, 5 steps): 19 s on 4 vCPUs (AMD EPYC).", "r²SCAN single point with band energies (10 atoms, 256 k-points, bands at 126 k-points): 8 s on 16 vCPUs (AMD EPYC).", "r²SCAN single point with density of states (10 atoms, 147 k-points, 1,176-point k-mesh for the density of states): 15 s on 4 vCPUs (AMD EPYC).", "r²SCAN+SOC single point with density of states (10 atoms, 147 k-points, 1,176-point k-mesh for the density of states): 27 s on 16 vCPUs (AMD EPYC).", "Together these used 35 vCPU-minutes."]}}